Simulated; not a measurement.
{"formula": "MgGa2Se4", "space_group": "R-3m", "property": "electric field gradients and quadrupole couplings", "method": {"name": "r²SCAN+rVV10", "program": "dft", "known_error": "In our tests on 74 crystals, 83 quadrupole couplings of various elements lay typically 10% from the measured ones, and within 25% four times in five, though small ones can be far off."}, "notes": ["The gradients are for atoms at rest. Vzz is the tensor's principal value of largest size. A coupling is the size of eQVzz/h, for the isotope's tabulated quadrupole moment Q (Stone, IAEA, INDC(NDS)-0833, 2021). A site's number counts its element's sites in the structure's order."], "caution": "The crystal's structure or ground state is in some doubt; see the notes after the results.", "values": {"sites": {"Mg": {"Vzz_1e21_V_per_m2": -0.083, "asymmetry": 0.0, "isotope": "25Mg", "quadrupole_coupling_size_MHz": 0.401, "highest_NQR_line_MHz": 0.12}, "Ga": {"Vzz_1e21_V_per_m2": -6.31, "asymmetry": 0.0, "Vzz_axis": "along c (towards a neighbouring Se)", "isotope": "69Ga", "quadrupole_coupling_size_MHz": 26.1, "highest_NQR_line_MHz": 13.1}, "Se1": {"Vzz_1e21_V_per_m2": -17.2, "asymmetry": 0.0}, "Se2": {"Vzz_1e21_V_per_m2": 30.3, "asymmetry": 0.0}}}, "structure": {"cell": {"a": 3.885, "c": 38.583}, "sites": [["Mg", "3a", 0, 0, 0], ["Ga", "6c", 0, 0, 0.237], ["Se", "6c", 0, 0, 0.1243], ["Se", "6c", 0, 0, 0.2968]], "relaxed_in": "r²SCAN+rVV10", "starting_structure": "a calculated one from the Alexandria database"}, "ground_state": {"method": "r²SCAN+rVV10", "program": "dft", "energy_above_hull_meV_per_atom": 11, "magnetic_order": "none"}, "notes_on_the_results": {"notes": ["By Löwdin's projections, Ga's p orbital along the axis of Vzz holds 0.60 electrons, and the two across it 0.54 each on average. These counts move charge from anions to cations, so they compare only between sites with like neighbours, and to about 0.03 electron. In our tests an imbalance of under 0.2 electron followed the gradient poorly.", "The remaining notes are on the crystal's structure and ground state.", "The crystal lies 11 meV per atom above another structure of this formula, one built by analogy with a form of ZnGa₂Se₄, in space group I-4.", "At its size, the gap in r²SCAN+rVV10 is typically 20 to 40% too narrow, by our tests, and can be under half the real one."]}, "run_times": {"this_property": ["r²SCAN+rVV10 single point with electric field gradients (7 atoms, 256 k-points): 13 s on 4 vCPUs (AMD EPYC).", "r²SCAN+rVV10 single point (7 atoms, 256 k-points): 17 s on 4 vCPUs (AMD EPYC).", "Together these used 2.0 vCPU-minutes."]}}